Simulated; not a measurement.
{"formula": "MgIn2Ga6", "space_group": "P6/mmm", "property": "electric field gradients and quadrupole couplings", "method": {"name": "r²SCAN", "program": "dft", "known_error": "In our tests on 74 crystals, 83 quadrupole couplings of various elements lay typically 10% from the measured ones, and within 25% four times in five, though small ones can be far off."}, "notes": ["The gradients are for atoms at rest. Vzz is the tensor's principal value of largest size. A coupling is the size of eQVzz/h, for the isotope's tabulated quadrupole moment Q (Stone, IAEA, INDC(NDS)-0833, 2021).", "Spin–orbit coupling is left out, which can move the gradients at and beside In. In our tests it moved some heavy elements' by next to nothing, and Bi's in Bi₂Se₃ by over half."], "caution": "Some of these results are doubtful; see the notes after them.", "values": {"sites": {"Mg": {"Vzz_1e21_V_per_m2": -0.56, "asymmetry": 0.0, "isotope": "25Mg", "quadrupole_coupling_size_MHz": 2.69, "highest_NQR_line_MHz": 0.808}, "In": {"Vzz_1e21_V_per_m2": -2.07, "asymmetry": 0.0, "isotope": "115In", "quadrupole_coupling_size_MHz": 38.7, "highest_NQR_line_MHz": 6.45}, "Ga": {"Vzz_1e21_V_per_m2": 1.48, "asymmetry": 0.93, "Vzz_axis": "along c (towards a neighbouring Ga)", "isotope": "69Ga", "quadrupole_coupling_size_MHz": 6.11, "highest_NQR_line_MHz": 3.46}}}, "structure": {"cell": {"a": 8.57, "c": 2.907}, "sites": [["Mg", "1a", 0, 0, 0], ["In", "2d", "1/3", "2/3", 0.5], ["Ga", "6k", 0.3171, 0, 0.5]], "relaxed_in": "r²SCAN", "starting_structure": "a calculated one from the Alexandria database"}, "ground_state": {"method": "r²SCAN", "program": "dft", "energy_above_hull_meV_per_atom": 136, "magnetic_order": "none"}, "notes_on_the_results": {"notes": ["At Ga, a coarser mesh of k-points changes the gradient by 9%.", "By Löwdin's projections, Ga's p orbital along the axis of Vzz holds 0.63 electrons, and the two across it 0.68 each on average. These counts move charge from anions to cations, so they compare only between sites with like neighbours, and to about 0.03 electron. In our tests an imbalance of under 0.2 electron followed the gradient poorly.", "At Mg and In, a coarser mesh of k-points may change the gradient by up to a quarter, or by 0.04 × 10²¹ V/m² where it is small.", "Where the asymmetry is near 1, Vzz's sign and axis say little."]}, "run_times": {"this_property": ["r²SCAN single point with electric field gradients (9 atoms, 2,800 k-points): 19 s on 16 vCPUs (Intel Xeon).", "r²SCAN single point with electric field gradients (9 atoms, 1,408 k-points): 46 s on 4 vCPUs (Intel Xeon).", "r²SCAN single point (9 atoms, 612 k-points): 33 s on 4 vCPUs (Intel Xeon).", "Together these used 10 vCPU-minutes."]}}